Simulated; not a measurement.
{"formula": "Sc2ZrRh3", "space_group": "P4/mmm", "property": "electric field gradients and quadrupole couplings", "method": {"name": "r²SCAN", "program": "dft", "known_error": "In our tests on 74 crystals, 83 quadrupole couplings of various elements lay typically 10% from the measured ones, and within 25% four times in five, though small ones can be far off."}, "notes": ["The gradients are for atoms at rest. Vzz is the tensor's principal value of largest size. A coupling is the size of eQVzz/h, for the isotope's tabulated quadrupole moment Q (Stone, IAEA, INDC(NDS)-0833, 2021). A site's number counts its element's sites in the structure's order."], "caution": "Some of these results are doubtful; see the notes after them.", "structure": {"cell": {"a": 3.235, "c": 9.748}, "sites": [["Sc", "2g", 0, 0, 0.3369], ["Zr", "1a", 0, 0, 0], ["Rh", "1d", 0.5, 0.5, 0.5], ["Rh", "2h", 0.5, 0.5, 0.1659]], "relaxed_in": "r²SCAN", "starting_structure": "a calculated one from the Alexandria database"}, "values": {"sites": {"Sc": {"Vzz_1e21_V_per_m2": -0.19, "asymmetry": 0.0, "Vzz_axis": "along c", "isotope": "45Sc", "quadrupole_coupling_size_MHz": 1.02, "highest_NQR_line_MHz": 0.219}, "Zr": {"Vzz_1e21_V_per_m2": 0.55, "asymmetry": 0.0, "isotope": "91Zr", "quadrupole_coupling_size_MHz": 2.33, "highest_NQR_line_MHz": 0.7}, "Rh1": {"Vzz_1e21_V_per_m2": 0.48, "asymmetry": 0.0}, "Rh2": {"Vzz_1e21_V_per_m2": null}}}, "ground_state": {"method": "r²SCAN", "program": "dft", "energy_above_hull_meV_per_atom": 25, "magnetic_order": "none"}, "notes_on_the_results": {"notes": ["In 10²¹ V/m², Vzz comes out as +0.1 (asymmetry 0.00) at Rh2. That isn't given as a value, since it changes much with the k-points.", "At Sc, a coarser mesh of k-points changes the gradient by 14%.", "At Zr and Rh1, a coarser mesh of k-points may change the gradient by up to a quarter, or by 0.04 × 10²¹ V/m² where it is small."]}, "run_times": {"this_property": ["r²SCAN single point with electric field gradients (6 atoms, 3,888 k-points): 12 s on 16 vCPUs (Intel Xeon).", "r²SCAN single point with electric field gradients (6 atoms, 1,800 k-points): 19 s on 4 vCPUs (AMD EPYC).", "Together these used 4.5 vCPU-minutes."]}}